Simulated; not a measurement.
{"series": "CH2CCCHCHC* + O* → CHCCCHCHC* + OH*, on the clean faces of conductors", "what_changes": "the face", "about": "These values are gathered from the members' own records, and the series may have further members that aren't given here. A pair of members is compared in the methods that have both. The methods disagree on it if two put it in opposite orders, each by more than any stated margin, and it's otherwise too close to tell if one is within that margin. Signs are counted likewise. A percentage is null where the mean size is within the margin. Agreement between methods doesn't show that they're right.", "quantities": [{"quantity": "the reaction's energy, in eV", "methods_and_checks": ["Plane-wave PAW DFT. rev-vdW-DF2 made the structures and vibrations, from starts that learned potentials proposed, and r²SCAN+rVV10, optB88-vdW and RPBE are single points on those structures. optB88-vdW is close kin to rev-vdW-DF2, so their agreement shows little, and RPBE has no dispersion, so it binds large fragments too weakly. A star marks what is adsorbed. Each fragment is alone in its cell on a clean face, where a film that grows is crowded and rough. Energies are electronic, with no zero-point energy unless they say so. Against 9 binding energies of H, O and small molecules on Ru, Rh and Ir, derived from measurements, the mean absolute error was 0.33 eV (29% of the mean size) in rev-vdW-DF2, 0.49 (43%) in r²SCAN+rVV10, 0.33 (29%) in optB88-vdW and 0.29 (25%) in RPBE. In rev-vdW-DF2, all of them were too strong. RPBE's error is mostly that of NH₃ and two alkanes, which it binds too weakly or not at all. In rev-vdW-DF2, 7 differences between them of over 0.2 eV (0.61 on average) were 25% off, and 100% had the right sign. So rev-vdW-DF2 missed our pass mark (0.2 eV and 25%, with differences under 50% off and 85% right in sign). Trends between faces are barely tested. No measured case had a halogen, a precursor or a large ligand, or was on Mo or a compound."], "members": [{"member": "Ir(211)", "rev-vdW-DF2": -0.04, "r²SCAN+rVV10": -0.1, "optB88-vdW": -0.08, "RPBE": -0.09}, {"member": "Rh(211)", "rev-vdW-DF2": -0.16, "r²SCAN+rVV10": -0.21, "optB88-vdW": -0.18, "RPBE": -0.29}], "agreement": {"margin": 0.05, "all methods but RPBE": {"on_each_member's_sign": {"agree": 1, "disagree": 0, "too_close_to_tell": 1}, "on_each_pair's_order": {"agree": 1, "disagree": 0}}, "all methods": {"on_each_member's_sign": {"agree": 1, "disagree": 0, "too_close_to_tell": 1}, "on_each_pair's_order": {"agree": 1, "disagree": 0}}, "r²SCAN+rVV10 against rev-vdW-DF2": {"on_each_member's_sign": {"agree": 1, "disagree": 0, "too_close_to_tell": 1}, "on_each_pair's_order": {"agree": 1, "disagree": 0}, "mean_difference": -0.055, "mean_absolute_difference_as_percent_of_the_mean_size": 55.0, "mean_absolute_difference_in_changes_between_members_as_percent_of_their_mean_size": 8.3}, "optB88-vdW against rev-vdW-DF2": {"on_each_member's_sign": {"agree": 1, "disagree": 0, "too_close_to_tell": 1}, "on_each_pair's_order": {"agree": 1, "disagree": 0}, "mean_difference": -0.03, "mean_absolute_difference_as_percent_of_the_mean_size": 30.0, "mean_absolute_difference_in_changes_between_members_as_percent_of_their_mean_size": 16.7}, "RPBE against rev-vdW-DF2": {"on_each_member's_sign": {"agree": 1, "disagree": 0, "too_close_to_tell": 1}, "on_each_pair's_order": {"agree": 1, "disagree": 0}, "mean_difference": -0.09, "mean_absolute_difference_as_percent_of_the_mean_size": 90.0, "mean_absolute_difference_in_changes_between_members_as_percent_of_their_mean_size": 66.7}}}, {"quantity": "the barrier, as the rise from the reactants to the highest of them, the top and the products, in eV", "methods_and_checks": ["Plane-wave PAW DFT. rev-vdW-DF2 made the structures and vibrations, from starts that learned potentials proposed, and r²SCAN+rVV10, optB88-vdW and RPBE are single points on those structures. optB88-vdW is close kin to rev-vdW-DF2, so their agreement shows little, and RPBE has no dispersion, so it binds large fragments too weakly. A star marks what is adsorbed. Each fragment is alone in its cell on a clean face, where a film that grows is crowded and rough. Energies are electronic, with no zero-point energy unless they say so. Against 15 barriers of small molecules on Ru, Rh, Ir and NiAl, derived from measurements (three are those of functionals that match molecular beams, one of them RPBE), the mean absolute error was 0.41 eV (46% of the mean size) in rev-vdW-DF2, 0.50 (55%) in r²SCAN+rVV10, 0.35 (39%) in optB88-vdW and 0.16 (18%) in RPBE. On average rev-vdW-DF2 put the 7 from the gas 0.56 eV (77%) too low, the 5 splittings on the surface 0.29 eV (31%) too low and the 3 recombinations 0.28 eV (22%) too high. In rev-vdW-DF2, 29 differences between them of over 0.2 eV (0.87 on average) were 58% off, and 86% had the right sign. So rev-vdW-DF2 missed our pass mark (0.2 eV and 25%, with differences under 50% off and 85% right in sign). RPBE met it. Trends between faces are barely tested. No measured case had a halogen, a precursor or a large ligand, or was on Mo or a silicide."], "members": [{"member": "Ir(211)", "rev-vdW-DF2": 1.91, "r²SCAN+rVV10": 2.1, "optB88-vdW": 1.78, "RPBE": 1.74}, {"member": "Rh(211)", "rev-vdW-DF2": 1.2, "r²SCAN+rVV10": 1.29, "optB88-vdW": 1.25, "RPBE": 1.38}], "agreement": {"margin": 0.05, "all methods but RPBE": {"on_each_member's_sign": {"agree": 2, "disagree": 0}, "on_each_pair's_order": {"agree": 1, "disagree": 0}}, "all methods": {"on_each_member's_sign": {"agree": 2, "disagree": 0}, "on_each_pair's_order": {"agree": 1, "disagree": 0}}, "r²SCAN+rVV10 against rev-vdW-DF2": {"on_each_member's_sign": {"agree": 2, "disagree": 0}, "on_each_pair's_order": {"agree": 1, "disagree": 0}, "mean_difference": 0.14, "mean_absolute_difference_as_percent_of_the_mean_size": 9.0, "mean_absolute_difference_in_changes_between_members_as_percent_of_their_mean_size": 14.1}, "optB88-vdW against rev-vdW-DF2": {"on_each_member's_sign": {"agree": 2, "disagree": 0}, "on_each_pair's_order": {"agree": 1, "disagree": 0}, "mean_difference": -0.04, "mean_absolute_difference_as_percent_of_the_mean_size": 5.8, "mean_absolute_difference_in_changes_between_members_as_percent_of_their_mean_size": 25.4}, "RPBE against rev-vdW-DF2": {"on_each_member's_sign": {"agree": 2, "disagree": 0}, "on_each_pair's_order": {"agree": 1, "disagree": 0}, "mean_difference": 0.005, "mean_absolute_difference_as_percent_of_the_mean_size": 11.3, "mean_absolute_difference_in_changes_between_members_as_percent_of_their_mean_size": 49.3}}}]}